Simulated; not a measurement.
{"stack_from_the_bottom_up": "Ru(0001) | ZrAl(001)", "subject": "The electrical resistance and the adhesion of a clean, sharp join of two conductors, as at the floor of a via in a chip's wiring.", "series": ["Sharp joins with Ru(0001) (what changes is the other conductor, and with it the match of the lattices)", "Sharp joins with ZrAl(001) (what changes is the other conductor, and with it the match of the lattices)"], "method": {"structure": "Plane-wave PAW r²SCAN in our DFT code, at 0 K, with a smooth cutoff centred on 450 eV and no spin–orbit coupling. The slab has 70 atoms and 53 Å², with vacuum beyond it and a dipole correction. Its crystals share one plane lattice, at which each bulk was relaxed along the normal. Each lead's outer planes keep that bulk's spacing, and the upper ones move as one block. The rest was relaxed with 16 k-points in the plane and 0.2 eV of Gaussian smearing, without spin.", "search": "The learned potentials PET-MAD-XS and PET-MAD proposed forms, in 360 relaxations and short anneals. Those varied each crystal's translation and twin, and the number of each lead's atoms at its face (by whole formula units), which come from or go to its bulk. 2 of 2 independent searches ended within 0.01 J/m² of PET-MAD's lowest. r²SCAN relaxed 3 forms, and the lowest that kept both leads' crystals whole is given. The faces, their terminations and orientation, and the repeat were chosen, and not searched. The interface was kept sharp, though a note gives a lower, mixed form.", "resistance": "Landauer transmission at zero bias between two semi-infinite perfect crystals, from plane-wave PAW DFT in our DFT code, in r²SCAN, PBEsol and LAK (the meta-GGA of Lebeda, Aschebrock and Kümmel), all on one structure. The junction's potential comes from a slab of 146 atoms, with about 15 Å or more of each crystal, k-points that span 38 Å or more, a Gaussian smearing of 0.1 eV and no search for lower electronic states. Each crystal's potential comes from a bulk run of its own. The plane waves fade out smoothly around 450 eV in r²SCAN, 360 eV in PBEsol and 570 eV in LAK. The conductance per area, G, is averaged over the electrons' energies at 300 K, with the atoms at rest, and is summed over 92 inequivalent k-points in r²SCAN, on a fixed mesh of 18×10. With G₁ and G₂ the perfect crystals' ballistic conductances, the specific resistance is 1/G − (1/G₁ + 1/G₂)/2, a formula that takes the arriving electrons' directions to be randomised. 1 fΩ m² is 10⁻¹⁵ Ω m².", "adhesion": "The work of adhesion parts two materials. A bare lead is left with a perfect, pure face, for which any atoms come from or go to its bulk. Each half keeps the stack's plane lattice, and was shaken and relaxed by r²SCAN, with no search for reconstructions. The energies are single points with 34 k-points and 0.15 eV of smearing, extrapolated to none, each with a search for lower electronic states, which tries other magnetic orders in r²SCAN only. PBEsol and RPBE use r²SCAN's structures, scaled evenly to their own mean volume of the two leads."}, "checks_and_errors": {"resistance": "This method missed its lab check. On sharp joins of 27 pairs of elemental metals, the main method differed from the resistances measured in cold, mostly sputtered multilayers by a factor of 1.8 on average, with 16 too high, and several off by over threefold. A magnet counted by a quarter of the sum of its two spins' resistances. Without the 4 pairs that mix most in those samples the mean factor was 1.6. Where two pairs' measurements differ by over 75%, it ordered them rightly 83% of the time. Through a layer of h-BN it was many orders of magnitude under the one measurement, whose transferred sheet may not have been in clean contact. We found no usable measurement for a conducting liner, a residue or a compound's join. As a second code, SIESTA with TBtrans repeated 88 of our smaller junctions in PBEsol, on the same structures and by the same formula. Of those, 53 had a liner or residue, and 81 were drawn at random. It gave no result on 2 more. It hadn't finished 2 more. Our DFT code's whole resistance differed from SIESTA's by a median 1.9%, and by at most 17%.", "adhesion": "Works of adhesion missed our lab check, on 12 similar pairs, nearly all with Cu. Clean cells at 0 K differed from the measurements, most of which were made hot, by 99% of their size on average (10 too high).", "our_tests_of_these_stacks": "In 12 stacks, longer leads with refined k-points moved the resistance by under 4%, but by 9% through graphene. In eight, denser k-points moved the work by under 1%. Relaxing 4 Å more of each lead moved the work by up to 3%, and the resistance by up to 4% in six joins and by 5, 9 and 21% through three crystalline films. In 12 joins drawn at random, a search of twice the effort from another seed found a form over 0.01 J/m² lower once, by 0.02 J/m². Another orientation can change both values far more. ", "limits": "A real join is often rough, mixed or contaminated. A small repeat has no widely spaced misfit dislocations, and fixes the crystals' orientation and strain."}, "layers_in_r²SCAN": {"lower Ru": {"crystal": "hcp", "surface_cells": 8, "principal_strains_in_the_plane_percent": [2.8, 1.5], "strain_along_the_normal_percent": -1.2}, "upper ZrAl": {"crystal": "CrB type", "axes_of_its_indices_A": [3.4, 10.9, 4.3], "surface_cells": 3, "principal_strains_in_the_plane_percent": [-1.4, -2.7], "strain_along_the_normal_percent": 1.4, "least_angle_between_its_closest_rows_and_those_of_the_crystal_below_deg": 9}, "atoms_added_to_the_lower_and_the_upper_lead's_perfect_face": [0, 0]}, "resistance": {"by_method": {"r²SCAN": {"specific_resistance_fOhm_m2": 2.6, "conductance_per_fOhm_m2": 0.239, "perfect_crystal's_ballistic_conductance_per_fOhm_m2": {"lower Ru": 1.65, "upper ZrAl": 0.389}, "percent_of_channels_reflected": {"lower Ru": 85.5, "upper ZrAl": 38.5}, "percent_that_must_reflect_for_want_of_a_channel_at_the_same_wavevector_of_this_cell": {"lower Ru": 76.0, "upper ZrAl": 0.0}, "change_in_the_resistance_on_every_other_k_point_percent": 2.2}, "PBEsol": {"specific_resistance_fOhm_m2": 2.54, "conductance_per_fOhm_m2": 0.2417, "perfect_crystal's_ballistic_conductance_per_fOhm_m2": {"lower Ru": 1.64, "upper ZrAl": 0.387}, "percent_of_channels_reflected": {"lower Ru": 85.3, "upper ZrAl": 37.5}, "percent_that_must_reflect_for_want_of_a_channel_at_the_same_wavevector_of_this_cell": {"lower Ru": 76.0, "upper ZrAl": 0.0}, "change_in_the_resistance_on_every_other_k_point_percent": 2.3}, "LAK": {"specific_resistance_fOhm_m2": 2.63, "conductance_per_fOhm_m2": 0.2375, "perfect_crystal's_ballistic_conductance_per_fOhm_m2": {"lower Ru": 1.66, "upper ZrAl": 0.392}, "percent_of_channels_reflected": {"lower Ru": 85.7, "upper ZrAl": 39.4}, "percent_that_must_reflect_for_want_of_a_channel_at_the_same_wavevector_of_this_cell": {"lower Ru": 76.0, "upper ZrAl": 0.0}, "change_in_the_resistance_on_every_other_k_point_percent": 2.2}}, "range_across_methods_as_percent_of_their_mean": 3.6, "what_it_adds_to_a_via_of_10_by_10_nm_in_r²SCAN_ohm": 26.0, "specific_resistance_if_the_join_scattered_every_electron_at_random_from_r²SCAN's_leads_fOhm_m2": 1.59}, "adhesion": {"lower Ru | upper ZrAl": {"work_of_adhesion_J_m2": {"r²SCAN": 4.33, "PBEsol": 4.52, "RPBE": 3.7}, "work_functions_of_the_parted_faces_in_r²SCAN_eV": {"lower half": 4.86, "upper half": 3.83}}}, "other_low_forms": [{"r²SCAN_energy_over_the_given_form_J_m2": 0.027, "r²SCAN_specific_resistance_fOhm_m2": 2.9}], "with_copper_for_comparison": {"Cu(111) | Ru(0001)": {"specific_resistance_fOhm_m2": {"r²SCAN": 1.05, "PBEsol": 1.06, "LAK": 1.04}, "work_of_adhesion_J_m2": {"r²SCAN": 3.33, "PBEsol": 3.56, "RPBE": 2.57}}, "Cu(111) | ZrAl(001)": {"specific_resistance_fOhm_m2": {"r²SCAN": 2.26, "PBEsol": 2.27, "LAK": 2.29}, "work_of_adhesion_J_m2": {"r²SCAN": 2.83, "PBEsol": 2.99, "RPBE": 2.25}}}, "bonds_and_charges_in_r²SCAN": {"lower Ru | upper ZrAl": {"spacing_of_the_two_first_layers_A": 2.16, "their_ranges_of_heights_A": [0.2, 0.22], "pairs_of_the_two_materials": {"Ru-Al": {"shortest_A": 2.51, "within_3.19_A": {"per_nm2": 17.0, "mean_A": 2.63}}, "Ru-Zr": {"shortest_A": 2.49, "within_3.48_A": {"per_nm2": 20.8, "mean_A": 2.93}}}, "atoms_at_the_interface": {"lower Ru": {"Ru": {"atoms": 8}}, "upper ZrAl": {"Zr": {"atoms": 3}, "Al": {"atoms": 3}}}}, "the leads' deeper relaxed planes": {"lower Ru": {"Ru": {"atoms": 16}}, "upper ZrAl": {"Zr": {"atoms": 6}, "Al": {"atoms": 6}}}}, "structure": {"about": "The relaxed slab. Its first 16 atoms and its next 12 are perfect crystal, which the lower and the upper lead continue.", "cell_A": [[5.5574, 0.0, 0.0], [-2.7131, 9.5126, 0.0], [0.0, 0.0, 33.0]], "atoms_A": [["Ru", -0.001, -0.002, 8.606], ["Ru", 4.183, 2.376, 8.606], ["Ru", 2.81, 4.754, 8.606], ["Ru", 1.437, 7.133, 8.606], ["Ru", 2.778, -0.002, 8.606], ["Ru", 1.405, 2.376, 8.606], ["Ru", 0.032, 4.754, 8.606], ["Ru", -1.341, 7.133, 8.606], ["Ru", -1.328, 8.722, 6.5], ["Ru", 0.012, 1.587, 6.5], ["Ru", 4.196, 3.965, 6.5], ["Ru", 2.823, 6.344, 6.5], ["Ru", 1.451, 8.722, 6.5], ["Ru", 2.791, 1.587, 6.5], ["Ru", 1.418, 3.965, 6.5], ["Ru", 0.045, 6.344, 6.5], ["Zr", -2.322, 9.226, 23.632], ["Zr", 2.287, 6.056, 23.632], ["Zr", 1.339, 2.885, 23.632], ["Al", 3.207, 0.588, 23.632], ["Al", -0.455, 6.93, 23.632], ["Al", 4.155, 3.759, 23.632], ["Zr", 4.563, 1.904, 25.799], ["Zr", 0.902, 8.246, 25.799], ["Zr", -0.046, 5.075, 25.799], ["Al", 1.747, 1.03, 25.799], ["Al", -1.914, 7.371, 25.799], ["Al", 2.695, 4.201, 25.799], ["Ru", -1.309, 8.739, 14.889], ["Ru", 0.112, 1.563, 14.841], ["Ru", 4.211, 3.943, 14.91], ["Ru", 2.723, 6.316, 15.034], ["Ru", 1.503, 8.795, 14.836], ["Ru", 2.779, 1.559, 14.878], ["Ru", 1.382, 3.926, 14.942], ["Ru", -0.004, 6.437, 14.926], ["Ru", 0.011, -0.001, 12.759], ["Ru", 4.2, 2.383, 12.804], ["Ru", 2.796, 4.76, 12.852], ["Ru", 1.444, 7.122, 12.836], ["Ru", 2.802, -0.007, 12.794], ["Ru", 1.42, 2.397, 12.767], ["Ru", 0.043, 4.769, 12.85], ["Ru", -1.387, 7.113, 12.84], ["Ru", -1.321, 8.711, 10.709], ["Ru", 0.018, 1.594, 10.704], ["Ru", 4.199, 3.976, 10.721], ["Ru", 2.816, 6.335, 10.715], ["Ru", 1.449, 8.714, 10.699], ["Ru", 2.804, 1.589, 10.706], ["Ru", 1.418, 3.979, 10.715], ["Ru", 0.038, 6.348, 10.721], ["Zr", 4.411, 1.934, 17.071], ["Zr", 0.972, 8.156, 17.187], ["Zr", 0.05, 5.044, 17.144], ["Al", 1.548, 0.83, 16.963], ["Al", -1.789, 7.394, 17.049], ["Al", 2.793, 4.431, 16.982], ["Zr", -2.31, 9.208, 19.375], ["Zr", 2.339, 6.077, 19.342], ["Zr", 1.353, 2.872, 19.235], ["Al", 3.207, 0.57, 19.294], ["Al", -0.421, 6.911, 19.326], ["Al", 4.175, 3.754, 19.295], ["Zr", 4.598, 1.896, 21.482], ["Zr", 0.939, 8.243, 21.49], ["Zr", -0.017, 5.05, 21.481], ["Al", 1.774, 1.058, 21.462], ["Al", -1.884, 7.357, 21.492], ["Al", 2.704, 4.173, 21.458]]}, "run_times": ["r²SCAN relaxation of a bulk crystal, in our DFT code (2 atoms): 7 s on 8 vCPUs (AMD EPYC).", "r²SCAN relaxation of a bulk crystal, in our DFT code (4 atoms): 33 s on 16 vCPUs (AMD EPYC).", "r²SCAN relaxation of the bulk crystals on their common plane lattice, in our DFT code (4 atoms): 41 s on 16 vCPUs (AMD EPYC).", "search for the stack's forms with the learned potentials PET-MAD-XS and PET-MAD, 2 runs (70 atoms): 319 to 327 s each on 16 vCPUs (AMD EPYC).", "r²SCAN relaxation of the stack, in our DFT code, 3 runs (70 atoms): 258 to 453 s each on 16 vCPUs (AMD EPYC, Intel Xeon).", "r²SCAN single point, in our DFT code, 4 runs (30 to 70 atoms): 458 to 1,230 s each on 16 vCPUs (AMD EPYC, Intel Xeon).", "r²SCAN relaxation of one of the parted halves, in our DFT code, 2 runs (30 to 40 atoms): 47 to 85 s each on 16 vCPUs (Intel Xeon).", "PBEsol relaxation of a bulk crystal, in our DFT code (2 atoms): 10 s on 8 vCPUs (AMD EPYC).", "PBEsol relaxation of a bulk crystal, in our DFT code (4 atoms): 18 s on 16 vCPUs (AMD EPYC).", "PBEsol single point, in our DFT code, 3 runs (30 to 70 atoms): 295 to 743 s each on 16 vCPUs (Intel Xeon).", "RPBE relaxation of a bulk crystal, in our DFT code (2 atoms): 7 s on 8 vCPUs (AMD EPYC).", "RPBE relaxation of a bulk crystal, in our DFT code (4 atoms): 54 s on 16 vCPUs (Intel Xeon).", "RPBE single point, in our DFT code, 3 runs (30 to 70 atoms): 189 to 834 s each on 16 vCPUs (AMD EPYC 9755, Intel Xeon).", "r²SCAN transmission in our DFT code, 2 runs (146 atoms): 69 to 74 s each on one H100.", "PBEsol transmission in our DFT code (146 atoms): 64 s on one H100.", "LAK transmission in our DFT code (146 atoms): 83 s on one H100."]}